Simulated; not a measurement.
{"formula": "Ca5Te3O14", "space_group": "Cmce", "property": "dielectric response", "method": {"name": "r²SCAN perturbation theory, at 0 K", "program": "dft", "known_error": "In our tests against measurements, in r²SCAN, electronic permittivities of main-group and closed-shell compounds were typically 4% too high (65 crystals), and static ones under 20 were 4% off (85, mostly measured at room temperature)."}, "notes": ["The indices and the reflectance, at normal incidence, hold well below the gap and above the vibrations, and the polarisability is by Clausius and Mossotti's relation. A single permittivity is a mean over directions, and the single index and the reflectance follow from the mean electronic permittivity. The principal indices are listed lowest first, and the birefringence is their spread.", "Tensors have x along a and y in the plane of a and b, and a Born tensor is that of the atom at its site's listed position, with a row for each direction of the field. An element's sites are numbered in the structure's order.", "The listed frequencies are harmonic, at Γ and transverse, with each degenerate set given once. Stability away from Γ wasn't calculated.", "The values leave out spin–orbit coupling.", "The remaining notes are on the crystal's structure and ground state.", "The gap in r²SCAN is typically 20 to 30% too narrow, by our tests."], "values": {"static_permittivity": 19.4, "electronic_permittivity": 3.57, "ionic_permittivity": 15.8, "refractive_index": 1.89, "principal_refractive_indices": [1.869, 1.901, 1.901], "birefringence": 0.032, "reflectance_below_the_gap": 0.095, "electronic_polarisability_Å3_per_formula_unit": 31.3, "static_permittivity_tensor": [[22.3, 0, 0], [0, 20.9, 0], [0, 0, 14.9]], "electronic_permittivity_tensor": [[3.61, 0, 0], [0, 3.61, 0], [0, 0, 3.49]], "born_charges_e": [{"site": "Ca1", "mean": 2.54, "tensor": [[2.9, 0, 0], [0, 2.78, -0.12], [0, -0.08, 1.96]]}, {"site": "Ca2", "mean": 2.51, "tensor": [[2.03, 0, -0.19], [0, 2.66, 0], [0.02, 0, 2.84]]}, {"site": "Ca3", "mean": 2.53, "tensor": [[2.62, 0, 0], [0, 2.11, 0.26], [0, 0.16, 2.84]]}, {"site": "Te1", "mean": 5.32, "tensor": [[5.84, 0, 0], [0, 5.8, 1.23], [0, -0.1, 4.32]]}, {"site": "Te2", "mean": 5.13, "tensor": [[5.34, -0.57, 0.59], [-0.43, 5.42, -0.57], [0, 0.13, 4.62]]}, {"site": "O1", "mean": -1.92, "tensor": [[-1.69, 0, 0], [0, -1.92, -0.36], [0, -0.44, -2.14]]}, {"site": "O2", "mean": -2.13, "tensor": [[-2.42, -1.09, 0.02], [-0.99, -2.39, 0.06], [0.02, 0.03, -1.57]]}, {"site": "O3", "mean": -1.97, "tensor": [[-2.0, -0.06, 0.47], [-0.01, -1.79, 0.26], [0.41, 0.26, -2.13]]}, {"site": "O4", "mean": -1.99, "tensor": [[-1.91, -0.16, -0.23], [-0.21, -2.1, -0.39], [-0.27, -0.43, -1.95]]}], "infrared_active_frequencies_cm-1": [45, 58, 75, 106, 117, 120, 131, 137, 139, 144, 150, 155, 171, 182, 184, 196, 204, 208, 210, 225, 230, 247, 249, 266, 268, 290, 292, 298, 308, 318, 327, 329, 331, 334, 360, 361, 365, 379, 398, 413, 418, 433, 457, 457, 470, 504, 526, 623, 640, 660, 672, 688, 690, 724, 731, 750, 782, 788], "permittivity_that_each_adds": [1.52, 3.21, 2.19, 0.0, 1.58, 0.41, 0.0, 0.0, 0.42, 0.28, 0.0, 0.02, 0.01, 0.0, 0.05, 0.01, 0.02, 0.07, 0.18, 0.31, 0.0, 0.73, 0.62, 0.02, 0.07, 0.05, 0.75, 0.05, 0.04, 0.16, 0.05, 0.51, 0.24, 0.8, 0.0, 0.0, 0.09, 0.03, 0.01, 0.17, 0.17, 0.03, 0.0, 0.04, 0.0, 0.21, 0.01, 0.02, 0.16, 0.16, 0.15, 0.0, 0.0, 0.06, 0.06, 0.06, 0.02, 0.0], "other_optical_frequencies_cm-1": [58, 95, 114, 120, 123, 124, 137, 138, 152, 159, 162, 163, 172, 180, 197, 200, 209, 212, 222, 226, 228, 232, 258, 271, 272, 275, 280, 289, 296, 296, 307, 307, 310, 321, 326, 338, 346, 347, 358, 386, 390, 403, 404, 425, 436, 440, 450, 454, 458, 459, 473, 475, 487, 493, 597, 608, 623, 625, 625, 645, 645, 652, 681, 690, 723, 738, 759, 777, 785, 827, 831], "highest_polar_longitudinal_frequency_cm-1": 806}, "structure": {"cell": {"a": 10.443, "b": 10.397, "c": 10.477}, "sites": [["Ca", "4a", 0, 0, 0], ["Ca", "8e", 0.25, 0.0178, 0.25], ["Ca", "8f", 0, 0.2457, 0.7738], ["Te", "4b", 0.5, 0, 0], ["Te", "8c", 0.25, 0.25, 0], ["O", "8f", 0, 0.0552, 0.6695], ["O", "16g", 0.1272, 0.1206, 0.4367], ["O", "16g", 0.143, 0.1798, 0.1295], ["O", "16g", 0.165, 0.1317, 0.8879]], "relaxed_in": "r²SCAN", "starting_structure": "a calculated one from the Materials Project"}, "ground_state": {"method": "r²SCAN", "program": "dft", "energy_above_hull_meV_per_atom": 0, "magnetic_order": "none"}, "notes_on_the_results": {"notes": ["Of the 15.8 that the ions add to the mean permittivity, 3.21 comes from the vibration at 58 cm⁻¹ (kinetic energy 89% Ca), 2.19 from that at 75 cm⁻¹ (56% Ca, 25% O and 19% Te) and 1.58 from that at 117 cm⁻¹ (69% Ca, 20% O and 10% Te). The lowest vibration that adds 0.1 or more is at 45 cm⁻¹ (92% Ca), and adds 1.52. The polar vibrations' mean frequency, weighted by what each adds and taken over inverse squares, is 82 cm⁻¹.", "The lowest optical vibration's kinetic energy is 92% Ca, and the highest one's 99% O.", "The structure's symmetry forbids piezoelectricity."]}, "run_times": {"this_property": ["r²SCAN DFPT Γ-point phonons, permittivity and Born charges with their ground state (44 atoms, 32 k-points, further k-points of its own for the field's response): 2.1 min on 16 vCPUs (AMD EPYC)."]}}